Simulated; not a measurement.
{"formula": "Sr3GeO5", "space_group": "P-43m", "property": "electronic permittivity and Born charges", "method": {"name": "HSE06 perturbation theory, with the ions held, on the structure from r²SCAN", "program": "dft", "known_error": "In our tests of HSE06 on 19 crystals without moments, the electronic permittivity was typically 2% from the measured one, and at worst 35% too low."}, "notes": ["The indices and the reflectance, at normal incidence, hold well below the gap and above the vibrations, and the polarisability is by Clausius and Mossotti's relation.", "Tensors have x along a and y in the plane of a and b, and a Born tensor is that of the atom at its site's listed position, with a row for each direction of the field. An element's sites are numbered in the structure's order.", "The structure's stability wasn't tested in HSE06.", "The remaining notes are on the crystal's structure and ground state.", "The gap in r²SCAN is typically 20 to 30% too narrow, by our tests."], "caution": "The crystal's structure or ground state is in some doubt; see the notes after the results.", "structure": {"cell": {"a": 5.303}, "sites": [["Sr", "3c", 0, 0.5, 0.5], ["Ge", "1a", 0, 0, 0], ["O", "1b", 0.5, 0.5, 0.5], ["O", "4e", 0.1909, 0.1909, 0.1909]], "relaxed_in": "r²SCAN", "starting_structure": "a calculated one from the Open Quantum Materials Database"}, "values": {"electronic_permittivity": 3.07, "refractive_index": 1.75, "principal_refractive_indices": [1.752, 1.752, 1.752], "birefringence": 0.0, "reflectance_below_the_gap": 0.075, "electronic_polarisability_Å3_per_formula_unit": 14.5, "electronic_permittivity_tensor": [[3.07, 0, 0], [0, 3.07, 0], [0, 0, 3.07]], "born_charges_e": [{"site": "Sr", "mean": 2.38, "tensor": [[2.58, 0, 0], [0, 2.28, 0], [0, 0, 2.28]]}, {"site": "Ge", "mean": 2.99}, {"site": "O1", "mean": -2.34}, {"site": "O2", "mean": -1.94, "tensor": [[-1.94, -0.27, -0.27], [-0.27, -1.94, -0.27], [-0.27, -0.27, -1.94]]}]}, "ground_state": {"method": "r²SCAN", "program": "dft", "energy_above_hull_meV_per_atom": 74, "magnetic_order": "none"}, "notes_on_the_results": {"notes": ["The remaining notes are on the crystal's structure and ground state.", "Another structure of this formula, one from the Materials Project in space group P4/ncc, lies 68 meV per atom below the crystal."]}, "run_times": {"this_property": ["HSE06 single point (9 atoms, 32 k-points): 14 s on 16 vCPUs (Intel Xeon).", "HSE06 DFPT permittivity and Born charges with their ground state (9 atoms, 32 k-points, further k-points of its own for the field's response): 33 s on 16 vCPUs (Intel Xeon).", "Together these used 13 vCPU-minutes."]}}